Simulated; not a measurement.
{"material": "amorphous SiO₂/largely crystalline HfO₂ with an oxide layer of 50% Ge and 50% Sr", "family": "dipole layers between amorphous silica and largely crystalline hafnia", "design": {"dopant": "Ge", "codopant": "Sr", "share": 50}, "added_cations_1e14_per_cm2": {"Ge": 3.63, "Sr": 3.63}, "method": "Learned potentials made this structure. NEP89 quenched the two films, and PET-MAD relaxed them, and then, with every mass set to 25 u, melted the middle of the stack at 5000 K, held it at 3200 K for 4.5 ps, cooled it to 1400 K in 9 ps and then to 100 K, and relaxed it. r²SCAN at 500 eV (PAW, Γ point, dipole correction) then relaxed it for up to 12 steps, towards 0.12 eV/Å. Atoms tagged 0 stayed where the potentials put them, and those tagged 2 moved as one body. The undoped stacks' and crystalline oxides' values were calculated beforehand in the DFT code, with the same PAW files. A threshold shift is the vacuum step of a blank, which is the same stack with a layer of HfO₂, less this stack's.", "check_against_measurements": "This method missed its check: for six elements, differences between mean shifts were 0.32 V off, where 0.25 was allowed and predicting no change gives 0.44. That supports a large change's direction, and not its size. The other quantities are unchecked. No measured shift was compared for Ge. Measured with Sr alone, in other stacks: the most negative of five caps of unknown dose (Kirsch et al., Applied Physics Letters, 2008), whose shifts were 0.25 to 0.6 V in size (Sivasubramani et al., VLSI Symposium 2007).", "limits": "There is no silicon channel, gate metal or fixed charge, and the layer was put at the interface by hand. The potentials have no explicit long-range electrostatics. PET-MAD's energies favour large dipoles more than r²SCAN's do, so it probably exaggerates differences between layers. The slab's free faces can set its gap. The melt's height is fixed by an assumed volume for each oxide, which the added thickness mostly repeats.", "note": "This is one small glass. Its step scatters from glass to glass by 0.6 to 1.2 V, depending on the layer, so only the mean of many is a prediction. A state's shares are as the DFT code divides it among the atoms, and another division would give other shares.", "zero_of_the_shifts": "The blank only adds HfO₂ to HfO₂, which should shift nothing, yet its vacuum step lies 0.26 ± 0.05 V from that of the stack with no layer, for an unknown cause. So the zero of these shifts is unsure by about that much, and those from the blank were mostly more negative than the measured ones.", "threshold_shift_of_all_cells_V": {"mean": -0.64, "standard_error": 0.074, "cells": 128, "mean_from_the_stack_with_no_layer": -0.375}, "r2SCAN": {"vacuum_step_hafnia_less_silica_eV": -1.088, "slab_gap_eV": 4.064, "highest_filled_state_shares": {"O": 0.95, "Si": 0.0, "Hf": 0.05, "Sr": 0.0, "Ge": 0.0}, "lowest_empty_state_shares": {"O": 0.63, "Si": 0.07, "Hf": 0.06, "Sr": 0.06, "Ge": 0.17}, "threshold_shift_V": -0.552, "largest_force_left_eV_per_angstrom": 0.083, "dopants": {"Ge": {"effective_coordination_number": 3.94, "oxygen_bond_angstrom": 1.752, "share_of_its_oxygens_on_Si": 0.53, "share_of_its_oxygens_on_Hf": 0.33}, "Sr": {"effective_coordination_number": 5.38, "oxygen_bond_angstrom": 2.512, "share_of_its_oxygens_on_Si": 0.33, "share_of_its_oxygens_on_Hf": 0.81}}, "Si_O_Si_bridges": 41, "oxygens_on_one_Si": 14, "O_O_bonds": 0}, "HSE06_on_that_structure": {"vacuum_step_hafnia_less_silica_eV": -1.174, "slab_gap_eV": 5.126}, "structure_from_the_learned_potentials": {"cell_angstrom": [10.5, 10.5, 29.0], "elements": "O O Si O Si O Si O O O O Si O Si O O Si O O O O O O Si O O O O Si O O O Si Si Si O O Si O O Si O Si O O Si Si O O Si O Si Si O Si Si O O O O O O O O O O O Si O O Si Si O O Hf Hf O O O Hf Hf O O O O Hf Hf O Hf O Hf Hf O O O O O O O Hf Hf O O O O O O O O O Hf Hf O O O Hf Hf O O Hf O Hf O O O O Hf O Hf Hf O Hf Hf O O O O O Hf O Hf O O O Sr Ge Ge Sr Ge O O O O O O O Sr O O O O Sr O Ge", "tags": "00001100111011010101000000110000100001011011001110101111010001100100101011122122111212212221211121221111211112211212122221222111222112221212122111111111111111111111", "positions_angstrom": [[2.664, 7.051, 7.422], [5.564, 3.476, 7.894], [6.219, 0.589, 6.923], [2.446, 10.055, 8.833], [5.196, 2.373, 11.426], [4.128, 1.421, 12.089], [6.163, 3.412, 6.393], [1.375, 8.033, 5.389], [0.858, 3.631, 12.698], [6.625, 6.896, 9.997], [10.302, 8.228, 11.815], [8.824, 4.387, 7.211], [8.168, 9.976, 10.492], [3.487, 1.606, 16.702], [7.292, 1.156, 8.036], [0.741, 5.676, 10.944], [5.41, 6.345, 5.9], [4.121, 7.332, 9.634], [6.736, 7.254, 5.59], [0.054, 9.922, 9.949], [0.376, 8.959, 7.641], [8.032, 5.595, 7.891], [9.531, 3.603, 8.451], [0.558, 3.048, 8.473], [3.46, 4.846, 8.472], [6.916, 9.828, 6.189], [5.79, 3.403, 12.592], [5.877, 9.508, 9.686], [0.179, 8.973, 6.042], [4.008, 6.889, 5.205], [3.392, 2.081, 8.494], [5.607, 4.732, 5.576], [0.27, 4.179, 11.234], [7.649, 8.38, 6.381], [3.836, 6.4, 8.349], [9.908, 4.815, 6.07], [5.872, 1.86, 5.926], [8.961, 2.897, 15.118], [5.21, 6.528, 7.498], [1.483, 7.814, 9.793], [8.587, 4.814, 12.906], [7.77, 8.082, 7.991], [5.457, 8.033, 10.263], [9.122, 7.434, 9.865], [9.162, 8.438, 5.743], [3.307, 0.58, 7.871], [7.886, 6.849, 8.965], [1.15, 7.434, 16.239], [10.277, 3.846, 15.496], [0.934, 4.253, 5.965], [8.414, 3.414, 13.701], [4.21, 3.451, 8.757], [6.946, 0.297, 9.69], [7.224, 5.658, 13.143], [1.14, 9.181, 9.016], [9.421, 8.92, 10.551], [0.987, 2.714, 5.343], [4.603, 3.422, 10.321], [1.383, 4.032, 7.494], [1.86, 5.415, 5.332], [4.829, 0.07, 7.619], [0.846, 3.16, 10.09], [6.396, 1.498, 10.638], [2.594, 0.757, 6.416], [7.766, 3.491, 6.411], [5.072, 8.208, 11.838], [0.278, 0.039, 5.536], [2.464, 6.873, 5.802], [7.794, 2.936, 16.201], [0.528, 1.597, 7.725], [1.026, 7.242, 11.232], [1.073, 1.298, 6.195], [9.779, 5.707, 13.668], [2.517, 6.874, 19.764], [9.007, 5.295, 19.627], [2.528, 8.645, 23.374], [1.058, 8.648, 21.98], [4.943, 3.39, 20.126], [9.029, 8.656, 21.773], [2.53, 1.643, 23.373], [8.799, 8.546, 19.618], [7.778, 10.244, 19.563], [2.402, 5.296, 17.734], [1.383, 10.397, 23.794], [10.27, 10.454, 20.137], [2.529, 5.141, 23.371], [10.446, 3.395, 22.258], [10.274, 6.889, 20.125], [7.783, 5.147, 23.358], [3.827, 6.894, 23.744], [5.192, 6.896, 22.268], [3.714, 1.708, 19.718], [3.826, 10.394, 23.749], [4.931, 5.082, 17.911], [9.784, 3.384, 19.928], [2.444, 10.423, 19.99], [9.029, 1.646, 21.776], [2.442, 8.81, 18.035], [1.061, 5.144, 21.975], [5.19, 10.396, 22.271], [6.249, 6.776, 18.617], [3.02, 2.862, 15.818], [2.407, 1.381, 17.936], [3.931, 7.138, 16.033], [3.775, 8.65, 21.788], [4.926, 10.478, 20.073], [7.466, 5.027, 18.273], [5.083, 8.4, 18.222], [2.44, 3.369, 19.699], [6.305, 8.647, 21.975], [5.193, 3.395, 22.268], [3.567, 5.02, 19.62], [9.956, 1.156, 17.822], [6.307, 1.644, 21.981], [7.702, 7.97, 17.888], [10.448, 6.896, 22.257], [3.753, 8.704, 19.683], [9.08, 6.899, 23.726], [6.636, 10.394, 23.793], [7.782, 8.647, 23.36], [9.033, 5.148, 21.773], [6.398, 3.495, 17.544], [1.382, 3.396, 23.795], [9.078, 10.398, 23.736], [3.779, 1.642, 21.787], [10.33, 8.657, 18.25], [1.087, 10.312, 18.546], [4.814, 1.984, 17.636], [7.784, 1.645, 23.364], [10.444, 10.398, 22.261], [3.827, 3.391, 23.744], [2.686, 8.662, 15.954], [8.816, 1.466, 19.671], [6.307, 5.147, 21.974], [6.638, 3.399, 23.789], [1.385, 6.893, 23.789], [4.969, 6.79, 20.183], [9.077, 3.397, 23.729], [1.125, 6.95, 18.298], [3.779, 5.142, 21.788], [3.61, 5.227, 16.067], [1.061, 1.647, 21.979], [6.638, 6.898, 23.788], [7.265, 2.26, 18.765], [9.221, 7.436, 16.059], [5.714, 4.817, 13.6], [3.815, 7.59, 12.894], [0.846, 3.42, 17.784], [9.81, 0.281, 16.196], [7.67, 6.851, 20.102], [2.259, 7.2, 12.242], [4.428, 6.017, 13.447], [2.101, 5.254, 14.729], [9.68, 1.464, 14.902], [10.129, 5.605, 17.962], [5.471, 4.466, 15.325], [6.419, 10.25, 17.588], [3.706, 0.2, 15.931], [0.98, 10.228, 16.158], [8.468, 9.758, 16.033], [9.136, 4.368, 11.437], [2.638, 0.922, 13.657], [3.276, 8.868, 13.971], [0.648, 4.65, 14.157]]}, "structure_after_r2SCAN": {"cell_angstrom": [10.5, 10.5, 29.0], "elements": "O O Si O Si O Si O O O O Si O Si O O Si O O O O O O Si O O O O Si O O O Si Si Si O O Si O O Si O Si O O Si Si O O Si O Si Si O Si Si O O O O O O O O O O O Si O O Si Si O O Hf Hf O O O Hf Hf O O O O Hf Hf O Hf O Hf Hf O O O O O O O Hf Hf O O O O O O O O O Hf Hf O O O Hf Hf O O Hf O Hf O O O O Hf O Hf Hf O Hf Hf O O O O O Hf O Hf O O O Sr Ge Ge Sr Ge O O O O O O O Sr O O O O Sr O Ge", "tags": "00001100111011010101000000110000100001011011001110101111010001100100101011122122111212212221211121221111211112211212122221222111222112221212122111111111111111111111", "positions_angstrom": [[2.664, 7.051, 7.422], [5.564, 3.476, 7.894], [6.219, 0.589, 6.923], [2.446, 10.055, 8.833], [5.415, 2.382, 11.352], [4.438, 1.504, 12.218], [6.163, 3.412, 6.393], [1.375, 8.033, 5.389], [1.273, 3.469, 12.677], [6.659, 6.871, 9.979], [10.359, 8.107, 11.801], [8.824, 4.387, 7.211], [8.216, 9.88, 10.466], [4.217, 0.968, 16.878], [7.292, 1.156, 8.036], [0.934, 5.594, 11.011], [5.41, 6.345, 5.9], [4.152, 7.334, 9.624], [6.736, 7.254, 5.59], [0.096, 9.849, 9.97], [0.376, 8.959, 7.641], [8.032, 5.595, 7.891], [9.531, 3.603, 8.451], [0.558, 3.048, 8.473], [3.46, 4.846, 8.472], [6.916, 9.828, 6.189], [6.311, 3.432, 12.238], [5.951, 9.481, 9.565], [0.179, 8.973, 6.042], [4.008, 6.889, 5.205], [3.392, 2.081, 8.494], [5.607, 4.732, 5.576], [0.542, 4.066, 11.318], [7.649, 8.38, 6.381], [3.836, 6.4, 8.349], [9.908, 4.815, 6.07], [5.872, 1.86, 5.926], [9.423, 2.476, 15.326], [5.21, 6.528, 7.498], [1.52, 7.754, 9.769], [8.982, 4.523, 13.178], [7.77, 8.082, 7.991], [5.52, 8.04, 10.186], [9.18, 7.366, 9.826], [9.162, 8.438, 5.743], [3.307, 0.58, 7.871], [7.914, 6.838, 8.953], [1.871, 6.807, 16.351], [10.816, 3.364, 15.617], [0.934, 4.253, 5.965], [8.831, 3.104, 13.958], [4.21, 3.451, 8.757], [7.037, 0.241, 9.626], [7.678, 5.458, 13.341], [1.17, 9.135, 9.011], [9.475, 8.828, 10.556], [0.987, 2.714, 5.343], [4.639, 3.377, 10.304], [1.383, 4.032, 7.494], [1.86, 5.415, 5.332], [4.829, 0.07, 7.619], [0.952, 3.122, 10.052], [6.505, 1.443, 10.537], [2.594, 0.757, 6.416], [7.766, 3.491, 6.411], [5.169, 8.303, 11.746], [0.278, 0.039, 5.536], [2.464, 6.873, 5.802], [8.291, 2.478, 16.459], [0.528, 1.597, 7.725], [1.138, 7.18, 11.238], [1.073, 1.298, 6.195], [10.239, 5.354, 13.947], [3.329, 6.258, 19.879], [9.829, 4.636, 19.778], [3.408, 7.981, 23.486], [1.938, 7.984, 22.093], [5.858, 2.761, 20.1], [9.908, 7.992, 21.885], [3.41, 0.979, 23.486], [9.62, 7.87, 19.752], [8.634, 9.558, 19.74], [3.133, 4.66, 17.906], [2.262, 9.733, 23.907], [11.132, 9.8, 20.256], [3.409, 4.477, 23.484], [11.326, 2.731, 22.37], [11.122, 6.241, 20.245], [8.662, 4.483, 23.47], [4.707, 6.23, 23.856], [6.072, 6.232, 22.38], [4.477, 1.014, 19.839], [4.706, 9.73, 23.861], [5.684, 4.488, 17.96], [10.626, 2.722, 20.044], [3.258, 9.767, 20.076], [9.909, 0.982, 21.888], [3.205, 8.175, 18.13], [1.941, 4.48, 22.087], [6.07, 9.732, 22.383], [7.067, 6.117, 18.746], [3.763, 2.251, 16.029], [3.114, 0.764, 18.083], [4.599, 6.547, 16.004], [4.654, 7.986, 21.9], [5.754, 9.817, 20.183], [8.202, 4.311, 18.62], [5.855, 7.717, 18.329], [3.296, 2.728, 19.857], [7.184, 7.983, 22.087], [6.073, 2.731, 22.38], [4.362, 4.412, 19.716], [10.729, 0.562, 17.954], [7.186, 0.98, 22.094], [8.494, 7.303, 18.011], [11.327, 6.232, 22.369], [4.546, 8.052, 19.785], [9.959, 6.235, 23.838], [7.516, 9.73, 23.905], [8.661, 7.983, 23.472], [9.912, 4.484, 21.885], [7.047, 2.791, 18.072], [2.262, 2.732, 23.907], [9.957, 9.734, 23.848], [4.658, 0.978, 21.9], [11.105, 8.018, 18.349], [1.85, 9.665, 18.628], [5.535, 1.262, 17.834], [8.664, 0.981, 23.476], [11.324, 9.734, 22.373], [4.706, 2.727, 23.856], [3.379, 8.067, 16.039], [9.677, 0.79, 19.824], [7.186, 4.483, 22.086], [7.517, 2.735, 23.901], [2.264, 6.229, 23.901], [5.795, 6.108, 20.3], [9.957, 2.733, 23.841], [1.889, 6.308, 18.414], [4.658, 4.478, 21.9], [4.228, 4.64, 16.127], [1.94, 0.983, 22.091], [7.518, 6.234, 23.9], [8.052, 1.455, 19.008], [9.963, 6.955, 16.133], [6.058, 4.71, 13.372], [4.057, 7.401, 12.75], [1.602, 2.793, 17.868], [10.481, -0.204, 16.291], [8.494, 6.22, 20.251], [2.389, 7.288, 12.238], [4.762, 5.817, 12.927], [2.677, 4.599, 14.833], [10.135, 1.027, 15.077], [10.886, 4.961, 18.097], [5.775, 4.123, 14.969], [7.212, 9.61, 17.798], [4.413, -0.421, 16.094], [1.637, 9.687, 16.216], [9.167, 9.232, 16.218], [9.446, 4.155, 11.668], [3.385, 0.52, 13.906], [3.749, 8.48, 14.076], [1.127, 4.234, 14.272]]}, "run_times": ["melt and quench of 2 cells with the learned potential PET-MAD, 64 runs (164 atoms): 3,518 to 6,139 s each on 4 vCPUs (AMD EPYC).", "r²SCAN relaxation, 128 runs (164 atoms): 112 to 991 s each on 16 vCPUs (AMD EPYC, Intel Xeon).", "HSE06 single point, 4 runs (164 atoms): 433 to 729 s each on 16 vCPUs (AMD EPYC, Intel Xeon)."]}